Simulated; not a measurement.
{"fragment": "Si2H6", "formula": "Si2H6", "covered_by": "acac*, 3 in the cell, or 1.7 a nm²", "abbreviations": {"acac": "acetylacetonate, C5H7O2"}, "face": "Rh(211)", "about": "Part of a network of reactions for the thermal atomic layer deposition of Rh on itself. The slab was cut from the crystal at rev-vdW-DF2's lattice (a = 3.811 Å), and is 8.4 Å thick, with its lowest 50% of atoms held. It has (111) terraces three atoms wide, between (100) steps. In rev-vdW-DF2's tests of this slab with Cl, CO and an adatom, a finer k-mesh than the energies' moved an energy of adsorption by up to 0.02 eV (1.3%), a wider cell (where the site was the same) by 0.006 eV (0.4%), and more held layers by 0.03 eV (1.7%), where the percentages are of those energies' mean size. The clean slab has no moment in rev-vdW-DF2, but r²SCAN+rVV10 has a magnetic state that is 2 meV an atom lower, which isn't used.", "method": "Plane-wave PAW DFT in our DFT code. rev-vdW-DF2 made the structures and vibrations, from starts that learned potentials proposed, and r²SCAN+rVV10, optB88-vdW and RPBE are single points on those structures. optB88-vdW is close kin to rev-vdW-DF2, so their agreement shows little. RPBE has no dispersion, so it binds large fragments too weakly, to the slab and to each other. A star marks what is adsorbed. Energies are electronic, with no zero-point energy unless they say so. PET-MAD ran with D3 dispersion. The slab is Rh120, with its lowest 60 atoms held, in a cell of 1.78 nm² by 27.5 Å, with a dipole correction. Its k-mesh is 2×2 shifted for structures and 2×2 shifted for energies, which are extrapolated from a Gaussian smearing of 0.2 eV. Each energy had a search for lower electronic states. rev-vdW-DF2's also tested for a magnet, and the other methods have spin only where it found one. In a bond or a structure the slab's atoms are marked (s) and the layer's (l), and z is from the slab's highest atom under the layer alone. Atoms count as bonded within 1.22 times the sum of their covalent radii plus 0.1 Å, and hollows of different stacking aren't told apart. Wavenumbers are with the slab held still, so by the reduced mass the stretch of a bond to one of its atoms is too low, by up to about half where that atom is much the lighter. The layer is held still too, so the stretch of a heavy atom's bond to one of its light atoms can be several times too low. The layer's copies are spectators, and whatever the equation names is added to them. Every structure has that same count, which stay whole on the slab but are arranged anew, and its energy is taken against the layer alone, as its own search arranged it, which needn't be the lowest way. What is added can squeeze the spectators into the rest of a small cell, which can cost more than on a wide face at this coverage. Only a metal atom that is added, bare or in a complex, may bond to spectators, and not if one of its ligands is their like. Any other bond to one counts as another species, and so as another step. Whether such a layer would form, or last at a process's temperature, isn't tested here.", "the_layer_alone_in_rev-vdW-DF2": {"copies_by_their_bonds": {"C to 1 Rh (×2); O to 1 Rh (×2)": 2, "C to 1 Rh (×3); O to 1 Rh (×2)": 1}}, "known_errors": ["Against 9 binding energies of H, O and small molecules on Ru, Rh and Ir, derived from measurements, the mean absolute error was 0.33 eV (29% of the mean size) in rev-vdW-DF2, 0.49 (43%) in r²SCAN+rVV10, 0.33 (29%) in optB88-vdW and 0.29 (25%) in RPBE. In rev-vdW-DF2, all of them were too strong. RPBE's error is mostly that of NH₃ and two alkanes, which it binds too weakly or not at all. In rev-vdW-DF2, 7 differences between them of over 0.2 eV (0.61 on average) were 25% off, and 100% had the right sign. So rev-vdW-DF2 missed our pass mark (0.2 eV and 25%, with differences under 50% off and 85% right in sign). Trends between faces are barely tested. No measured case had a halogen, a precursor or a large ligand, or was on Mo or a compound.", "That check is of clean faces. Among spectators only two values were checked, water's binding among O on Ru and CO's barrier to burning among O on Rh (with 0.44 of a layer, against the measured 0.5), and the mean absolute error was 0.18 eV (20% of the mean size) in rev-vdW-DF2, 0.33 (37%) in r²SCAN+rVV10, 0.18 (21%) in optB88-vdW and 0.27 (30%) in RPBE. These are too few for a pass.", "A lower arrangement may exist. A fragment that is no step's reactant has seldom had such a start.", "Of 161 random states and tops on covered faces, a search twice as long from another seed found one lower by over 0.1 eV for 29 (18%), by 1.12 eV at most, and only a higher one for 25. It found one for 1 of the 2 that had none.", "In 14 random cases with no spin in the narrower cells, VASP's r²SCAN+rVV10 gave the saddles' heights over their two ends within 0.008 eV of this program's on average (1.0% of their mean size), and 0.04 eV at worst."], "search": "The learned potential PET-MAD relaxed 56 starts, and then 32 changes to the lowest. The starts brought the free molecule down onto the layer or into a hole in it, so a lower form may lie behind a barrier. Some were set aside, as it broke up (44 starts); it bonded to a spectator (1 start). Another learned potential relaxed the lowest again. DFT relaxed 4 of the proposed structures.", "reaction": "Si2H6(g) → Si2H6*", "its_energy_eV": {"covered": {"rev-vdW-DF2": -0.35, "r²SCAN+rVV10": -0.37, "optB88-vdW": -0.46, "RPBE": 0.23, "range": "0.69 eV, 196% of their mean size (0.11 eV without RPBE)", "signs": "differ, but only by RPBE's"}}, "in_rev-vdW-DF2": {"bonded": "it lies clear of the slab", "bonds_to_the_slab_Å": "none, and the nearest contact is 3.70 Å", "own_bonds_Å": {"Si1–H2": 1.49, "Si1–H3": 1.49, "Si1–H4": 1.5, "Si1–Si5": 2.35, "Si5–H6": 1.5, "Si5–H7": 1.5, "Si5–H8": 1.5}, "bader_charge_e": 0.01, "bader_charges_e": {"Si1": 2.07, "H2": -0.63, "H3": -0.63, "H4": -0.66, "Si5": 1.81, "H6": -0.65, "H7": -0.65, "H8": -0.66}, "work_function_eV": {"the_layer_alone": 4.52, "with_it": 4.72}, "wavenumbers_cm-1": "39 45 55 77 98 140 262 380 385 418 617 621 805 884 896 918 923 934 2119 2130 2134 2149 2179 2206", "to_the_nearest_spectators_Å": ["H2–H(l) 2.43", "Si1–O(l) 3.11", "Si1–O(l) 3.12"], "structure_Å": "Si1 0.00 0.00 4.22; H2 -0.77 -0.35 3.00; H3 1.37 0.51 3.92; H4 -0.76 1.05 4.98; Si5 0.13 -1.89 5.60; H6 -1.23 -2.47 5.85; H7 0.75 -1.58 6.93; H8 0.96 -2.98 4.97; H(l) -2.76 0.08 1.68; O(l) 1.37 -1.54 1.89; O(l) 0.13 2.08 1.90"}, "notes": ["On the clean face it relaxed to 2 SiH* + 4 H*.", "Some of the clean face's values are from a cell of another width."], "doubts": ["Some of these results are doubtful; see the notes after them."], "notes_on_the_results": {"doubts": ["On PET-MAD 45 of 56 starts of Si2H6* broke up, so it may split where it reaches the slab, as most of those starts put it in a ready hole in the layer. Its state is only the lowest that stayed whole."]}, "run_times": ["a search for a fragment's layers with the learned potential PET-MAD (260 atoms): 11,988 s on 16 vCPUs (AMD EPYC).", "anneals by molecular dynamics, and relaxations with a learned potential, and not DFT (162 atoms): 139 s on one shared H100.", "relaxations with a learned potential, and not DFT, 2 runs (162 to 170 atoms): 3 to 4 s each on one shared H100.", "rev-vdW-DF2 relaxation of a slab in our DFT code, 8 runs (162 to 170 atoms): 449 to 2,736 s each on 16 vCPUs (AMD EPYC, Intel Xeon).", "rev-vdW-DF2 single point on a slab in our DFT code, with a search for lower electronic states, 3 runs (162 to 170 atoms): 105 to 642 s each on 16 vCPUs (AMD EPYC).", "a search for a fragment's poses with the learned potential PET-MAD (128 atoms): 665 s on 16 vCPUs (Intel Xeon).", "a search for a fragment's poses among spectators with the learned potential PET-MAD (170 atoms): 2,104 s on 16 vCPUs (Intel Xeon).", "r²SCAN+rVV10 single point on a slab in our DFT code, with a search for lower electronic states, 2 runs (162 to 170 atoms): 385 to 482 s each on 16 vCPUs (AMD EPYC, Intel Xeon).", "optB88-vdW single point on a slab in our DFT code, with a search for lower electronic states, 2 runs (162 to 170 atoms): 158 to 247 s each on 16 vCPUs (AMD EPYC, Intel Xeon).", "RPBE single point on a slab in our DFT code, with a search for lower electronic states, 2 runs (162 to 170 atoms): 85 to 160 s each on 16 vCPUs (AMD EPYC, Intel Xeon).", "rev-vdW-DF2 force constants of an adsorbate by finite differences in our DFT code, 2 runs (170 atoms): 1,716 to 2,437 s each on 16 vCPUs (AMD EPYC, Intel Xeon)."]}